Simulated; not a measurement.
{"formula": "NaAu3HfTe4", "space_group": "P-43m", "property": "electric field gradients and quadrupole couplings", "method": {"name": "r²SCAN+rVV10", "program": "dft", "known_error": "These runs use's own PAW data, which differ from the ground state's."}, "notes": ["The gradients are for atoms at rest. Vzz is the tensor's principal value of largest size. A coupling is the size of eQVzz/h, for the isotope's tabulated quadrupole moment Q (Stone, IAEA, INDC(NDS)-0833, 2021).", "Spin–orbit coupling is left out, which can move the gradients at and beside Au, Hf and Te. In our tests it moved some heavy elements' by next to nothing, and Bi's in Bi₂Se₃ by over half.", "The remaining notes are on the crystal's structure and ground state.", "Without spin–orbit coupling, a narrow gap in r²SCAN+rVV10 of a compound of Sb, Te, Hg or Tl can be too wide as well as too narrow."], "values": {"sites": {"Na": {"Vzz_1e21_V_per_m2": 0.0}, "Au": {"Vzz_1e21_V_per_m2": -9.15, "asymmetry": 0.0, "Vzz_axis": "along ⟨100⟩", "isotope": "197Au", "quadrupole_coupling_size_MHz": 121, "highest_NQR_line_MHz": 60.5}, "Hf": {"Vzz_1e21_V_per_m2": 0.0}, "Te": {"Vzz_1e21_V_per_m2": -25.7, "asymmetry": 0.0}}}, "structure": {"cell": {"a": 6.491}, "sites": [["Na", "1a", 0, 0, 0], ["Au", "3c", 0, 0.5, 0.5], ["Hf", "1b", 0.5, 0.5, 0.5], ["Te", "4e", 0.2577, 0.2577, 0.2577]], "relaxed_in": "r²SCAN+rVV10", "starting_structure": "a calculated one from the Open Quantum Materials Database"}, "ground_state": {"method": "r²SCAN+rVV10", "program": "dft", "energy_above_hull_meV_per_atom": 103, "magnetic_order": "none"}, "notes_on_the_results": {"notes": ["Among the atoms of Au, Vzz lies along 3 different directions.", "By Löwdin's projections in the DFT code, Au's d orbitals hold 9.78 electrons, and dxy + dx²−y² − (dxz + dyz)/2 − dz² is +0.03, with z along the axis of Vzz. These counts move charge from anions to cations, so they compare only between sites with like neighbours, and to about 0.03 electron. A positive imbalance makes Vzz more positive, but uneven p orbitals, which aren't counted, often outweigh it.", "The gradient at Au is less sure than the known error says. Those of linear gold(I) were 11 to 38% too small, and those of square-planar gold(III) up to 1.9 mm/s off, most of all where the measured one is near zero."]}, "run_times": {"this_property": ["r²SCAN+rVV10 single point with electric field gradients (9 atoms, 128 k-points): 25 s on 4 vCPUs (Intel Xeon).", "r²SCAN+rVV10 single point (9 atoms, 128 k-points): 29 s on 4 vCPUs (Intel Xeon).", "Together these used 3.6 vCPU-minutes."]}}